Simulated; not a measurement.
{"formula": "CsRb2ZnCl5", "space_group": "I4/mcm", "property": "spin–orbit splittings at the band edges", "method": {"name": "r²SCAN with spin–orbit coupling", "program": "dft", "known_error": "In our tests on 11 semiconductors with no atom heavier than tellurium, r²SCAN's split-off energies were typically 5% under the measured ones (in Carrier and Wei, arXiv:cond-mat/0403409), while its gaps are usually too narrow, and its spin splittings have had only one test against measurement (Sakano et al., arXiv:1205.3005)."}, "notes": ["The bands, and so the gap, were made self-consistent with spin–orbit coupling, with no atom moved.", "The crystal has an inversion, which with time reversal keeps every level twofold, so no band's spins are split.", "Coordinates of k are in the reciprocal axes of the conventional cell.", "The remaining notes are on the crystal's structure and ground state.", "The gap of a halide in r²SCAN+rVV10 is typically 25 to 35% too narrow, by our tests."], "values": {"r²SCAN_gap_without_the_coupling_eV": 4.98, "r²SCAN_gap_with_the_coupling_eV": 4.98, "valence_top_at": "zone-boundary point k = (0, 0, 1)", "conduction_bottom_at": "Γ", "valence_spin_splitting_meV": 0, "valence_spin_splitting_coefficient_α_eV_Å": 0, "conduction_spin_splitting_meV": 0, "conduction_spin_splitting_coefficient_α_eV_Å": 0}, "structure": {"cell": {"a": 8.777, "c": 14.163}, "sites": [["Cs", "4a", 0, 0, 0.25], ["Rb", "8h", 0.1616, 0.6616, 0], ["Zn", "4b", 0, 0.5, 0.25], ["Cl", "4c", 0, 0, 0], ["Cl", "16l", 0.1432, 0.6432, 0.3483]], "relaxed_in": "r²SCAN+rVV10", "starting_structure": "a calculated one from the Alexandria database"}, "ground_state": {"method": "r²SCAN+rVV10", "program": "dft", "energy_above_hull_meV_per_atom": 0, "magnetic_order": "none"}, "notes_on_the_results": {"notes": ["Without the coupling, neither edge is a threefold level that lies clear of the other bands, so no split-off energy is given."]}, "run_times": {"this_property": ["r²SCAN single point, 2 runs (18 atoms): 5 s (16 k-points) and 7 s (75 k-points) on 4 vCPUs (AMD EPYC).", "r²SCAN single point with band energies (18 atoms, 16 k-points, bands at 37 k-points): 7 s on 16 vCPUs (Intel Xeon).", "r²SCAN single point with band energies (18 atoms, 16 k-points, bands at 13 k-points): 8 s on 4 vCPUs (AMD EPYC).", "r²SCAN+SOC single point with band energies (18 atoms, 16 k-points, with a search for the band edges over many further k-points): 34 s on 16 vCPUs (Intel Xeon).", "Together these used 12 vCPU-minutes."]}}